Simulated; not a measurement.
{"formula": "Sc4OsCd3", "space_group": "P4/mmm", "property": "Bader charges", "method": {"name": "r²SCAN, with Bader's analysis of the density", "program": "our DFT code", "known_error": "In our tests on over 100 crystals, our DFT code's and VASP's mean charges of an element differed by 0.01 e in the median, and by about 0.3 e at most, in perchlorates, where our DFT code's match a calculation with all the electrons."}, "notes": ["Sites are numbered by element in the order of the structure's list, and are given only where an element's atoms differ by 0.05 e or more.", "A Bader charge is not an oxidation state: in a salt it's usually smaller, and in an alloy it also counts how the atoms share the space.", "Our own script averages the atoms' charges, and gives any maximum of the density on a bond between two like atoms of a non-metal or metalloid to those atoms.", "Electrons between the atoms, as in an electride, count as an atom's unless the density has a maximum there.", "The values leave out spin–orbit coupling."], "values": {"mean_charges_e": {"Sc": 1.46, "Os": -2.1, "Cd": -1.25}, "charges_of_unlike_sites_e": {"Sc1": 1.52, "Sc2": 1.4, "Cd1": -1.4, "Cd2": -1.17}, "mean_basin_volumes_Å3": {"Sc": 12.2, "Os": 27.5, "Cd": 29.1}}, "structure": {"cell": {"a": 3.3, "c": 15.024}, "sites": [["Sc", "2g", 0, 0, 0.1004], ["Sc", "2g", 0, 0, 0.3666], ["Os", "1c", 0.5, 0.5, 0], ["Cd", "1d", 0.5, 0.5, 0.5], ["Cd", "2h", 0.5, 0.5, 0.2357]], "relaxed_in": "r²SCAN", "starting_structure": "a calculated one from the Alexandria database"}, "ground_state": {"method": "r²SCAN", "program": "our DFT code", "energy_above_hull_meV_per_atom": 8, "magnetic_order": "none"}, "run_times": {"this_property": ["Our DFT code, r²SCAN single point with Bader charges (8 atoms, 576 k-points): 12 s on 4 vCPUs (AMD EPYC)."]}}